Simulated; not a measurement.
{"formula": "Sr2Ag2Au4Al", "space_group": "I4/mmm", "property": "plasma frequency and Fermi velocity", "method": {"name": "r²SCAN", "program": "The DFT code and BoltzTraP2 26.3.1", "known_error": "In our tests on 28 metals, its plasma frequencies missed the measured ones by 13% in the median and were mostly too high, most of all in the magnets Fe and FeSn, at 1.7 and 2.6 times the measured."}, "notes": ["BoltzTraP2 interpolated the bands from 12615 irreducible k-points. The sums over the Fermi surface are at 300 K, without spin–orbit coupling. The plasma frequency is Drude's, unscreened. All electrons are taken to have one mean free path λ, which isn't calculated. Correlations that make electrons heavier are left out."], "structure": {"cell": {"a": 6.693, "c": 9.004}, "sites": [["Sr", "4d", 0, 0.5, 0.25], ["Ag", "4e", 0, 0, 0.2921], ["Au", "8h", 0.2707, 0.2707, 0], ["Al", "2a", 0, 0, 0]], "relaxed_in": "r²SCAN", "starting_structure": "a calculated one from the Alexandria database"}, "values": {"plasma_frequency_eV": 5.84, "rms_fermi_velocity_1e5_m_per_s": 9.4, "resistivity_times_mean_free_path_1e-16_ohm_m2": 14.2, "lowest_plasma_frequency_eV": 5.4, "highest_plasma_frequency_eV": 6.05, "resistivity_times_mean_free_path_along_best_axis_1e-16_ohm_m2": 13.6, "resistivity_times_mean_free_path_along_worst_axis_1e-16_ohm_m2": 15.7}, "ground_state": {"method": "r²SCAN", "program": "dft", "energy_above_hull_meV_per_atom": 94, "magnetic_order": "none"}, "notes_on_the_results": {"notes": ["The plasma frequency is 6.05 eV in the ab plane and 5.40 along c, with a root mean square of 5.84. On their own k-mesh, these sums have 0.33 states per eV and atom at the Fermi level.", "The resistivity times λ is 13.6 × 10⁻¹⁶ Ω m² in the ab plane and 15.7 along c, with a harmonic mean of 14.2."]}, "run_times": {"this_property": ["r²SCAN single point with band energies, 2 runs (9 atoms, 6×6×6 k-mesh): 27 s (bands at 40 k-points) and 41 s (bands at 102 k-points) on 4 vCPUs (Intel Xeon).", "r²SCAN single point with band energies, 25 runs (9 atoms, 6×6×6 k-mesh): from 11 s (bands at 244 k-points) to 54 s (bands at 1,147 k-points) on 16 vCPUs, summing to 14 min.", "BoltzTraP2, band interpolation and Boltzmann transport, 5 runs (9 atoms, 6 bands): from 11 s (40 irreducible k-points) to 22 s (1,639 irreducible k-points) on 4 vCPUs (AMD EPYC), summing to 73 s.", "BoltzTraP2, band interpolation and Boltzmann transport, 2 runs (9 atoms, 6 bands): 2.9 min (4,531 irreducible k-points) and 14 min (12,615 irreducible k-points) on 32 vCPUs.", "Together these used 13 vCPU-hours."]}}